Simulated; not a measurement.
{"material": "amorphous Si₅₆La₃₀Mg₈K₆ oxide", "nominal_atomic_percent": {"K": 2.24, "La": 11.19, "Mg": 2.99, "O": 62.69, "Si": 20.9}, "how_its_cells_were_made": "The learned potential PET-MAD-S 1.6 cooled 6 melts of about 101 atoms (starting temperature 3600 to 4200 K) at 79 to 92 K/ps, with its pressure corrected to DFT's, to 45% of their starting temperature, and then to 300 K in a few ps. VASP, in r²SCAN+rVV10 without spin, then relaxed each glass's atoms and volume at 0 K. Springs kept the hot anions from pairing. So fast a quench leaves more disorder than a real glass has, and the composition may really crystallise or unmix.", "cell": "Number 1 of 6. One cell's values scatter about the glass's.", "atoms_in_the_cell": {"K": 2, "La": 12, "Mg": 3, "O": 64, "Si": 21}, "structure": {"method": "A learned potential's quench, last relaxed in r²SCAN+rVV10 by our DFT code.", "cubic_cell_side_angstrom": 11.446, "positions_angstrom": {"K": [[2.86, 9.2, 5.03], [4.45, 1.29, 6.17]], "La": [[10.21, 3.11, 10.41], [7.08, 8.39, 3.09], [3.95, 6.07, 6.34], [9.28, 9.15, 8.78], [7.27, 0.85, 2.72], [4.06, 8.89, 9.12], [6.27, 5.06, 0.76], [10.94, 2.95, 3.86], [10.45, 10.84, 5.04], [2.09, 5.91, 11.1], [7.7, 5.31, 6.88], [4.38, 0.92, 11.0]], "Mg": [[2.73, 3.61, 2.27], [0.71, 11.1, 10.69], [8.61, 10.81, 0.19]], "O": [[3.33, 9.47, 2.1], [2.49, 9.82, 7.77], [10.55, 6.78, 5.73], [10.22, 0.84, 2.91], [3.03, 2.38, 0.73], [6.7, 9.78, 6.09], [3.5, 6.75, 4.22], [7.75, 6.86, 0.97], [5.41, 9.94, 3.66], [6.05, 2.55, 0.8], [0.52, 0.12, 7.23], [4.49, 4.79, 10.67], [5.24, 11.26, 1.39], [8.21, 11.11, 9.58], [5.54, 10.75, 9.39], [8.37, 1.35, 0.38], [8.4, 9.01, 10.97], [11.36, 5.32, 10.23], [8.05, 0.32, 4.93], [3.64, 4.01, 8.12], [11.37, 7.39, 3.32], [0.69, 1.57, 10.88], [1.2, 0.41, 1.95], [9.46, 4.88, 8.45], [7.65, 7.78, 7.64], [3.31, 1.5, 8.98], [5.27, 6.73, 2.19], [1.24, 11.39, 4.54], [8.9, 4.18, 5.04], [10.99, 7.1, 8.25], [3.47, 6.44, 8.96], [10.52, 1.97, 8.55], [1.86, 2.4, 3.56], [3.41, 7.96, 11.26], [9.39, 3.94, 2.47], [7.94, 10.27, 2.04], [6.86, 0.57, 7.42], [3.53, 0.32, 3.33], [1.97, 3.57, 10.01], [0.91, 3.78, 0.95], [5.65, 4.42, 5.6], [11.16, 9.83, 2.66], [8.92, 6.35, 3.61], [4.42, 4.4, 3.22], [9.29, 6.87, 10.16], [6.63, 7.15, 5.35], [9.29, 8.74, 4.4], [10.6, 11.0, 0.44], [6.95, 4.58, 3.23], [10.84, 1.9, 5.86], [1.42, 2.65, 7.49], [0.18, 9.04, 6.71], [7.91, 3.75, 10.82], [5.82, 5.38, 8.3], [4.98, 8.12, 7.11], [2.81, 5.61, 1.84], [1.69, 6.81, 6.56], [9.06, 10.56, 6.95], [1.23, 8.33, 1.07], [5.81, 2.26, 4.01], [6.53, 1.65, 9.85], [0.19, 9.92, 9.23], [10.19, 7.81, 1.04], [2.53, 10.39, 11.14]], "Si": [[0.93, 10.11, 7.81], [10.03, 7.34, 4.29], [2.66, 9.1, 0.68], [2.57, 2.86, 8.63], [11.09, 11.32, 1.93], [3.99, 6.06, 2.88], [11.34, 8.35, 2.0], [8.87, 7.61, 0.12], [7.66, 11.07, 6.32], [10.3, 5.98, 9.24], [8.55, 4.74, 3.57], [7.26, 2.33, 11.19], [0.05, 1.71, 7.32], [5.72, 3.83, 4.11], [4.42, 10.6, 2.6], [1.64, 2.72, 11.43], [0.24, 7.36, 6.78], [6.52, 8.23, 6.55], [6.83, 0.23, 9.03], [4.46, 5.13, 9.1], [1.96, 0.77, 3.39]]}}, "density": {"method": "The volume that VASP's r²SCAN+rVV10 gave after the learned potential's quench.", "known_error": "It was 4% from the measured density (root mean square) in 45 oxide glasses and dense films.", "g_per_cm3": 3.8}, "thermal_conductivity": {"method": "Calculated by the harmonic theory of Allen and Feldman, in r²SCAN+rVV10 without spin, by our plane-wave PAW DFT code. That relaxed the cell's atoms again at its volume, to 0.003 eV/Å, and found its force constants by perturbation theory, at 500 eV and Γ. They were interpolated to 4×4×4 wavevectors, with the long-ranged forces of the Born charges. A mode's diffusivity sums its couplings to the others by the heat flux, and we gave that sum's delta function a Gaussian's standard deviation of 1.2 meV, which is four spacings of the lower half of the modes. The modes have Bose–Einstein statistics, and the structure is frozen at every temperature. Anharmonicity, the long free paths of sound waves, any electrons' heat and a film's interfaces are left out.", "known_error": "It usually reads low, and it failed its check on films. For about 55 bulk oxide glasses at room temperature, it gave a median 0.8 of the measured value, and 0.65 to 1.1 for eight in ten. About a quarter of those were measured as diffusivities, which we multiplied by our own heat capacities. For 19 oxide and nitride films the median was 0.8 too, but that range was 0.5 to 1.6, and it predicted the changes between one laboratory's films no better than assuming none. In–Zn and In–Ga–Zn oxides read 0.45 to 0.75, and no oxide of Hf or Zr could be checked. Other temperatures are nearly unchecked, and the cold values can be much lower still, as Si₃N₄'s was at 100 K.", "at_300_k_w_per_m_k": 0.584, "along_x_y_and_z_at_300_k_w_per_m_k": [0.588, 0.557, 0.609], "by_temperature_w_per_m_k": {"100 K": 0.334, "150 K": 0.433, "200 K": 0.5, "250 K": 0.548, "300 K": 0.584, "400 K": 0.634, "500 K": 0.666, "600 K": 0.687}}, "dielectric_response": {"method": "Perturbation theory in r²SCAN+rVV10 by our DFT code, on a shifted 2×2×2 mesh, with the ions' part from the harmonic modes at Γ. One soft mode can dominate that part in a cell.", "known_error": "These weren't themselves checked against measurements. In 356 oxide cells both constants were a median 2% above those of a method in VASP, whose static constant erred by about 25% against measured oxides. That one was 1.6 to 1.8 times too high for five of nine films with much La or Zr, and only 0.4 to 0.6 of the four highest measured constants, those of Nb₂O₅, SrTa₂O₆, LaLuO₃ and a bismuth borate.", "electronic_dielectric_constant": 2.86, "static_dielectric_constant": 10.7, "mean_born_charges_e": {"K": 1.24, "La": 3.93, "Mg": 2.03, "O": -1.9, "Si": 3.12}}, "run_times": ["r²SCAN+rVV10 relaxation, perturbation theory with a field and Allen–Feldman sums in our DFT code (102 atoms): 646 s on 16 vCPUs (AMD EPYC)."]}